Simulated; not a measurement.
{"formula": "Rb2NpBr4F2", "space_group": "C2/m", "property": "electric field gradients and quadrupole couplings", "method": {"name": "r²SCAN+U (U = 1 eV on Np)", "program": "dft", "known_error": "In our tests on 74 crystals, none a known magnet or with a U, 83 quadrupole couplings lay typically 10% from the measured ones, but small ones can be far off, and in four salts with nearly degenerate d orbitals Fe's Mössbauer splittings were mostly 1.6 to 3 times too large."}, "notes": ["The gradients are for atoms at rest. Vzz is the tensor's principal value of largest size. A coupling is the size of eQVzz/h, for the isotope's tabulated quadrupole moment Q (Stone, IAEA, INDC(NDS)-0833, 2021).", "Spin–orbit coupling is left out, which can move the gradients at and beside Np. In our tests it moved some heavy elements' by next to nothing, and Bi's in Bi₂Se₃ by over half.", "The gradients are those of the magnetic state, whose order, uneven filling of the orbitals or slight distortion can give a site a gradient or an asymmetry that the structure's symmetry forbids. Where it makes a site's atoms differ, the largest is given. An NQR line leaves out the hyperfine field of that order, which would split it.", "The remaining notes are on the crystal's structure and ground state.", "The ground state's moments on neptunium are the spins alone, without the orbital moments that spin–orbit coupling brings. The real moments on neptunium, and their order, may be quite different, or they may vanish.", "r²SCAN+U can choose the wrong magnetic order, or give one to a crystal that really has none."], "caution": "The crystal's structure or ground state is in some doubt; see the notes after the results.", "structure": {"cell": {"a": 12.059, "b": 7.988, "c": 5.932, "beta": 101.83}, "sites": [["Rb", "4i", 0.3294, 0, 0.6722], ["Np", "2a", 0, 0, 0], ["Br", "8j", 0.1044, 0.2565, 0.7934], ["F", "4i", 0.1388, 0, 0.2771]], "relaxed_in": "r²SCAN+U (U = 1 eV on Np)", "starting_structure": "a calculated one from the Alexandria database"}, "values": {"sites": {"Rb": {"Vzz_1e21_V_per_m2": 1.98, "asymmetry": 0.6, "isotope": "87Rb", "quadrupole_coupling_size_MHz": 6.38, "highest_NQR_line_MHz": 3.37}, "Np": {"Vzz_1e21_V_per_m2": null}, "Br": {"Vzz_1e21_V_per_m2": 11.6, "asymmetry": 0.65, "Vzz_axis": "towards a neighbouring Np", "isotope": "79Br", "quadrupole_coupling_size_MHz": 86.8, "highest_NQR_line_MHz": 46.3}, "F": {"Vzz_1e21_V_per_m2": 3.76, "asymmetry": 0.25}}}, "ground_state": {"method": "r²SCAN+U", "program": "dft", "energy_above_hull_meV_per_atom": 33, "magnetic_order": "ferromagnetic", "kind_of_order_is_decided_in_this_method": false}, "notes_on_the_results": {"notes": ["In 10²¹ V/m², Vzz comes out as −50.2 (asymmetry 0.15) at Np. That isn't given as a value, since the f shell may be partly filled, and this calculation can't be relied on for which of its orbitals are filled.", "By Löwdin's projections, Br's p orbital along the axis of Vzz holds 1.74 electrons, and the two across it 1.88 each on average. These counts move charge from anions to cations, so they compare only between sites with like neighbours, and to about 0.03 electron. In our tests an imbalance of under 0.2 electron followed the gradient poorly.", "The remaining notes are on the crystal's structure and ground state.", "The magnetic order is undecided, since the lowest states are too close to rank with confidence.", "The gap depends on the order: in r²SCAN+U and on the same k-points, another state, with opposed spins and no net moment, has a gap that is 0.19 eV wider.", "The electrons with a U may settle in several states, and this is the lowest that a search found in this cell."]}, "run_times": {"this_property": ["r²SCAN+U single point with electric field gradients (9 atoms, 180 k-points, spin-polarised): 38 s on 16 vCPUs (Intel Xeon).", "r²SCAN+U single point (9 atoms, 180 k-points, spin-polarised): 32 s on 16 vCPUs (Intel Xeon).", "Together these used 19 vCPU-minutes."]}}